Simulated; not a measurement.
{"formula": "YPdTl", "space_group": "P-62m", "property": "optical response and colour of a metal", "method": {"name": "r²SCAN", "program": "dft", "known_error": "In our tests on 21 metals, its reflectance near 633 nm missed the measured one by 4 percentage points in the median, but by 19 to 28 in copper, TiN and AuAl₂, and in an earlier test by 38 in VN."}, "notes": ["The spectrum is that of independent particles, without local fields or spin–orbit coupling. The free electrons' damping isn't calculated, but taken as 0.1 eV. The transitions between bands are smeared by 0.1 eV, and their lifetimes, which would smooth peaks and dips, are left out.", "A reflectance is a flat surface's at normal incidence, and the colour is that of its mirror reflection in daylight. They and ε are means over polarisations. The film is free-standing and has that mean ε, and the sunlight is AM1.5G. The sphere is far smaller than the wavelength, and a value for a range is a mean over photon energy. The dip is the lowest clear local minimum from 390 to 750 nm, and its place is only rough.", "The lowest plasmon is taken as the first energy at which ε₁ rises through zero with an ε₂ under 2, or under 5 if that zero is sharp. The strongest peak of energy loss can lie far higher. Over 8 eV ε₁ often grazes zero, so the plasmon can be many eV wide, and another zero could have counted. Its energy hasn't been tested against measurement."], "caution": "The crystal's structure or ground state is in some doubt; see the notes after the results.", "structure": {"cell": {"a": 7.805, "c": 3.778}, "sites": [["Y", "3f", 0.403, 0, 0], ["Pd", "1a", 0, 0, 0], ["Pd", "2d", "1/3", "2/3", 0.5], ["Tl", "3g", 0.7327, 0, 0.5]], "relaxed_in": "r²SCAN", "starting_structure": "a calculated one from the Materials Project"}, "values": {"unscreened_plasma_energy_of_free_electrons_eV": 3.62, "least_unscreened_plasma_energy_over_polarisations_eV": 2.74, "polarisation_of_plasmon_and_onset": "along c", "lowest_plasmon_eV": 11.3, "interband_onset_eV": null, "reflectance_percent": {"450 nm": 48, "550 nm": 53, "633 nm": 50, "650 nm": 49}, "permittivity_at_633_nm": {"ε1": 4.9, "ε2": 19}, "dip_in_reflectance": {"wavelength_nm": 460, "reflectance_percent": 46}, "interband_ε2": {"0.5 eV": 30, "0.75 eV": 30, "1 eV": 37, "1.25 eV": 25, "1.5 eV": 23, "2 eV": 20, "3 eV": 15, "5 eV": 6.3}, "colour_CIELAB": {"L*": 77, "a*": -1, "b*": 4, "C*": 4}, "sunlight_absorbed_by_an_opaque_piece_percent": 44, "daylight_through_a_10_nm_film_percent": 24, "width_of_hyperbolic_range_eV": 0.0, "absorption_of_a_small_sphere_in_water_um2_per_um3": {"400 to 700 nm": 15, "700 to 1350 nm": 6.0}, "mean_interband_ε2_from_800_to_2500_nm": 29}, "ground_state": {"method": "r²SCAN", "program": "dft", "energy_above_hull_meV_per_atom": 0, "magnetic_order": "none"}, "notes_on_the_results": {"notes": ["The free electrons' plasma energy is 3.62 eV (2.7 across c and 4.9 along c). The plasmon is given for light polarised along c, where the crystal conducts best. That polarisation's ε₁ first rises through zero at 1.04 eV, but with an ε₂ of 20 that is too damped to count as a plasmon. The lowest zero that is sharp, or has little loss, is the plasmon at 11.30 eV.", "For light polarised along c, the ε₂ of the transitions between bands is already over 1 at 0.3 eV, the lowest energy that is looked at, so no onset is given. A clear window, in which it stays under 1 just above the plasmon, is looked for only where the plasmon lies under 5 eV.", "At 633 nm, by axis, ε is 8.0 + 21i across c and −1.3 + 16i along c. Depending on the polarisation, it reflects 50% across c and 52% along c, a contrast of 2 points.", "The absorption of a small sphere of it in water has no strong, clear peak between 0.5 and 5 eV, but rises to 84 μm² per μm³ by 5 eV. The sphere's plasmon needs ε₁ near −3.5 and a small ε₂.", "From 1.52 eV to 2.17 eV, ε₁ is negative for one polarisation and positive for another, and that is the widest of several such stretches. But to count as hyperbolic it has to be larger in size than ε₂ in both, and no such range is 0.05 eV wide. Within that stretch it comes nearest at 1.72 eV, where ε is 4.7 + 17i across c and −4.0 + 15i along c.", "The remaining notes are on the crystal's structure and ground state.", "Learned potentials relaxed some other structures of this formula and put them higher, and DFT didn't calculate them, so one may still be lower."]}, "run_times": {"this_property": ["r²SCAN single point with independent-particle optics (9 atoms, 432 k-points, 87 empty bands): 46 min on 4 vCPUs (AMD EPYC)."]}}